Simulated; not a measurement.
{"formula": "Sr3Ga2Si4", "space_group": "C2/m", "property": "relaxed structure and formation energy", "method": {"name": "r²SCAN", "program": "dft", "known_error": "On alloys and other crystals with few anions or none in our tests, it missed measured formation enthalpies by 0.05 eV per atom and volumes by 1.5% on average. Its competing phases and elements may have used any of our builds. Put on one zero, their energies agreed within 0.13 meV per atom in nine of ten, but about one magnetic run in fifty ended in another state."}, "notes": ["A learned potential took the relaxation's first steps, and DFT finished it. No distortion of lower symmetry was looked for, except any that an order of spins or orbitals brings, so the crystal may be unstable against one.", "The hull is built from a list of measured and predicted phases of these elements, in the same method. Most of those were relaxed by a learned potential and then loosely by DFT, which in a few left the potential's cell as it was.", "The states at the Fermi level are averaged over about 0.1 eV.", "A label such as Sr1 counts that element's sites, in the structure's order.", "The formation energy is relative to fcc Sr (ferromagnetic in r²SCAN, unlike the real metal; the moments lower that metal by about 8 meV per Sr atom), α-Ga and diamond Si.", "Our list of phases has no other structure of this formula, so none was compared."], "structure": {"cell": {"a": 12.399, "b": 4.102, "c": 8.802, "beta": 108.84}, "sites": [["Sr", "2a", 0, 0, 0], ["Sr", "4i", 0.3937, 0, 0.3175], ["Ga", "4i", 0.2984, 0, 0.6663], ["Si", "4i", 0.1133, 0, 0.3925], ["Si", "4i", 0.2831, 0, 0.9494]], "relaxed_in": "r²SCAN", "before_relaxation": {"source": "a calculated one from the Alexandria database", "space_group": "C2/m", "cell": {"a": 12.308, "b": 4.145, "c": 8.841, "beta": 108.53}, "sites": [["Sr", "2a", 0, 0, 0], ["Sr", "4i", 0.3932, 0, 0.3151], ["Ga", "4i", 0.2989, 0, 0.6644], ["Si", "4i", 0.1108, 0, 0.3939], ["Si", "4i", 0.2821, 0, 0.9492]]}}, "values": {"formation_energy_eV_per_atom": -0.433, "energy_above_hull_meV_per_atom": 76, "cohesive_energy_eV_per_atom": 3.74, "band_gap_eV": 0.0, "states_at_fermi_level_per_eV_per_atom": 0.1, "unenhanced_sommerfeld_coefficient_mJ_per_K2_per_mol_of_atoms": 0.24, "density_g_per_cm3": 4.03, "volume_Å3_per_atom": 23.54, "magnetic_order": "none", "dimensions_of_bonding": 3, "is_polar": false, "nearest_neighbours_Å": {"Ga–Si": 2.46, "Si–Si": 2.48, "Sr–Si": 3.08}, "neighbours": {"Sr1": "8 Si (2 at 3.28, 4 at 3.30 and 2 at 3.68 Å), 4 Ga at 3.79 Å and 6 Sr (4 at 4.02 and 2 at 4.10 Å)", "Sr2": "8 Si at 3.08 to 3.74 Å, 2 Ga at 3.18 Å and 5 Sr (1 at 3.43, 2 at 4.02 and 2 at 4.10 Å) [2 more Ga at 3.63 to 3.77 Å]", "Ga": "4 Si (2 at 2.46, 1 at 2.56 and 1 at 2.74 Å), 6 Sr (2 at 3.18 and 4 at 3.63 to 3.79 Å) and 2 Ga at 3.46 Å", "Si1": "3 Ga (2 at 2.46 and 1 at 2.74 Å) and 5 Sr (1 at 3.28 and 4 at 3.30 Å) [1 more Sr at 3.74 Å]", "Si2": "2 Si at 2.48 Å, 1 Ga at 2.56 Å and 6 Sr at 3.08 to 3.68 Å"}, "lowest_mixture_of_other_formulas": [{"formula": "SrGaSi", "space_group": "P-6m2", "share_of_atoms": 0.667, "formation_energy_eV_per_atom": -0.552, "structure_is_from": "the Materials Project"}, {"formula": "SrSi2", "space_group": "P4_132", "share_of_atoms": 0.333, "formation_energy_eV_per_atom": -0.424, "structure_is_from": "the Materials Project"}], "energy_above_that_mixture_meV_per_atom": 76}, "notes_on_the_results": {"notes": ["No moments survive from a start with parallel spins.", "It has no gap, as the valence and conduction bands overlap, by at least 0.33 eV."]}, "run_times": {"relaxation_and_ground_state": ["The learned potential PET-MAD, first guess at the structure, which DFT may not use (9 atoms): 15 s on 4 vCPUs (AMD EPYC).", "r²SCAN single point, 3 runs (9 atoms): from 8 s (144 k-points, light settings) to 15 s (144 k-points, spin-polarised, light settings) on 4 vCPUs (AMD EPYC), summing to 34 s.", "r²SCAN single point (9 atoms, 480 k-points): 11 s on 16 vCPUs (AMD EPYC).", "r²SCAN relaxation, 2 runs (9 atoms): 8 s (120 k-points, 6 steps) and 10 s (200 k-points, 4 steps) on 16 vCPUs (AMD EPYC).", "r²SCAN single point with band energies, 2 runs (9 atoms, 225 k-points): 8 s (bands at 45 k-points) and 12 s (bands at 264 k-points) on 16 vCPUs (AMD EPYC).", "r²SCAN single point with band energies (9 atoms, 225 k-points, bands at 25 k-points): 15 s on 4 vCPUs (AMD EPYC).", "Together these used 17 vCPU-minutes."]}}